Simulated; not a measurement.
{"material": "amorphous C₄₄B₃₅Si₂₁ at 2.629 g/cm³", "nominal_atomic_percent": {"B": 35.0, "C": 44.0, "Si": 21.0}, "how_its_cells_were_made": "Learned potentials (NEPs) cooled 6 melts of about 100 atoms (starting temperature 3500 to 4000 K) at 8.4 to 130 K/ps, at the stated density. Of several coolings of each, the amorphous one of lowest energy was annealed by the learned potential PET-MAD. The amorphous ones were 5 from the NEP fitted to PBEsol. VASP, in r²SCAN+rVV10 without spin, then relaxed each glass's atoms at 0 K. Springs hindered gas molecules from forming while it was hot. The density is an input. So fast a quench leaves far more dangling bonds than a real film has, and the composition may really crystallise or unmix.", "remarks": ["Some of these results are doubtful; see the notes after them."], "cells": 5, "density": {"method": "It's an input.", "g_per_cm3": 2.63}, "pressure": {"method": "The static pressure at that density, in r²SCAN+rVV10 by our DFT code.", "known_error": "It was within 1.5 GPa of VASP's in 19 films. It depends on the quench, and isn't a prediction of a deposited film's stress.", "gpa": -3.1}, "thermal_conductivity": {"method": "Calculated by the harmonic theory of Allen and Feldman, in r²SCAN+rVV10 without spin, by our plane-wave PAW DFT code. That relaxed each cell's atoms again at its volume, to 0.003 eV/Å, and found its force constants by perturbation theory, at 500 eV and the k-point (¼, ¼, ¼). They were interpolated to 4×4×4 wavevectors, with the long-ranged forces of the Born charges. A mode's diffusivity sums its couplings to the others by the heat flux, and we gave that sum's delta function a Gaussian's standard deviation of 2 to 2.1 meV, which is four spacings of the lower half of the modes. The modes have Bose–Einstein statistics, and the structure is frozen at every temperature. Anharmonicity, the long free paths of sound waves, any electrons' heat and a film's interfaces are left out.", "known_error": "It failed its check, and can read far too low. For 17 films of silicon nitride, silicon and carbon at room temperature, it gave a median 0.7 of the measured value, and 0.4 to 1.0 for eight in ten. It told them apart no better than one constant does. Hydrogenated silicon came out at a third of the measured value, and a bulk diamond-like carbon at under a tenth. Three carbon films read 0.8 to 1.5 at room temperature, and 0.4 to 0.9 at 100 K.", "numerical_tests": "In tests on ten networks' cells, more k-points moved the value at 300 K by 1% or less, and the Born charges' forces by up to 3%. Twice the atoms raised silicon's by 11%. VASP's force constants, with our own sum, agreed within about 1% in one cell.", "cautions": ["Some of these results are doubtful; see the notes after them."], "at_300_k_w_per_m_k": 1.51, "its_standard_error_over_the_cells": 0.03, "by_cell_at_300_k_w_per_m_k": {"1": 1.47, "2": 1.47, "3": 1.54, "4": 1.43, "5": 1.62}, "thermal_diffusivity_at_300_k_mm2_per_s": 0.68, "by_temperature_w_per_m_k": {"100 K": 0.5, "150 K": 0.849, "200 K": 1.13, "250 K": 1.34, "300 K": 1.51, "400 K": 1.72, "500 K": 1.85, "600 K": 1.93}, "notes_on_the_results": {"cautions": ["In cells 1, 3 and 5, halving or doubling the Gaussian changes the value at 300 K by 11 to 15%.", "In every cell, halving or doubling the Gaussian changes the value at 100 K by 17 to 35%."]}}, "minimum_thermal_conductivity": {"method": "Cahill and Pohl's formula, for comparison, with the speeds of sound from Voigt's averages of VASP's r²SCAN+rVV10 elastic constants. For those a learned potential proposed how the ions follow a strain.", "known_error": "For 17 films, the value at 300 K was a median 0.75 of the measured one, and 0.55 to 1.5 for eight in ten. It told them apart no better than one constant does.", "longitudinal_and_transverse_speeds_km_per_s": [11.4, 6.75], "at_300_k_w_per_m_k": 1.7, "at_high_temperature_w_per_m_k": 3.1}, "thermodynamics": {"method": "Our harmonic sums over the same r²SCAN+rVV10 modes of our DFT code, at constant volume.", "known_error": "They weren't checked against measurements. They leave out anharmonicity, expansion, the glass transition and the configurational entropy.", "heat_capacity_j_per_g_k": {"100 K": 0.147, "150 K": 0.325, "200 K": 0.513, "250 K": 0.689, "300 K": 0.843, "400 K": 1.08, "500 K": 1.24, "600 K": 1.34}, "vibrational_entropy_at_300_k_j_per_k_and_mole_of_atoms": 8.12, "zero_point_energy_mev_per_atom": 120.0}, "vibrations": {"method": "Our sums over the same harmonic r²SCAN+rVV10 modes and Allen–Feldman diffusivities of our DFT code, with the cells pooled. A participation ratio is 1 where all atoms share a mode's energy equally.", "known_error": "They weren't checked against measurements. In four cells of various glasses, VASP's wavenumbers agreed within about 5 cm⁻¹ (root mean square). So small a cell describes the lowest band poorly, and overstates a localised mode's participation ratio.", "columns": ["per cent of the modes", "their mean diffusivity in mm²/s", "per cent of the conductivity at 300 K", "their mean participation ratio at Γ", "per cent of the infrared intensity at Γ, by the Born charges of every cell"], "by_wavenumber_per_cm": {"0 to 100": [0.5, 4.524, 6.4, 0.08, 0.0], "100 to 200": [3.2, 1.89, 16.7, 0.3, 0.4], "200 to 300": [8.6, 1.001, 22.2, 0.39, 1.1], "300 to 400": [11.6, 0.774, 20.8, 0.4, 2.0], "400 to 500": [11.2, 0.615, 13.8, 0.45, 3.3], "500 to 600": [11.3, 0.456, 8.7, 0.45, 4.7], "600 to 700": [11.2, 0.337, 5.2, 0.42, 6.9], "700 to 800": [10.8, 0.229, 2.7, 0.34, 11.6], "800 to 900": [9.9, 0.196, 1.7, 0.28, 16.8], "900 to 1000": [8.5, 0.185, 1.0, 0.27, 17.6], "1000 to 1100": [7.3, 0.159, 0.6, 0.21, 19.6], "1100 to 1200": [3.6, 0.122, 0.2, 0.12, 9.2], "1200 to 1300": [1.4, 0.024, 0.0, 0.05, 3.7], "1300 to 1400": [0.6, 0.016, 0.0, 0.03, 1.7], "1400 to 1500": [0.1, 0.01, 0.0, 0.02, 0.9], "1600 to 1700": [0.1, 0.005, 0.0, 0.02, 0.3]}}, "dielectric_response": {"method": "Perturbation theory in r²SCAN+rVV10 by our DFT code, on a shifted 2×2×2 mesh, with the ions' part from the harmonic modes at Γ. One soft mode can dominate that part in a cell, so these are medians over every cell.", "known_error": "These weren't checked against measurements, and defect levels in a quenched cell's gap can inflate them. In 16 cells the electronic constant was a median 7% above that of a method in VASP, and the static one 11%.", "electronic_dielectric_constant": 9.4, "static_dielectric_constant": 14.4, "mean_born_charges_e": {"B": 1.43, "C": -2.43, "Si": 2.71}}, "notes_on_the_results": {"remarks": ["1 of the 6 melts ended with crystallites or stacked layers, and is left out."]}, "run_times": ["r²SCAN+rVV10 relaxation, perturbation theory with a field and Allen–Feldman sums in our DFT code, 5 runs (98 to 102 atoms): 443 to 475 s each on 16 vCPUs (AMD EPYC)."]}